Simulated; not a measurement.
{"formula": "MgIn2TiO6", "space_group": "R3", "property": "surface energy and band edges", "of": {"face": "(1 0 -1 4)", "terminations": ["O, with 2 O at 0.92 Å beneath it as cut", "O, with 2 O at 0.66 Å beneath it as cut"]}, "method": {"name": "r²SCAN on a slab", "program": "dft"}, "notes": ["The cut parts a slightly buckled plane of atoms, and a face that ends in the whole plane can have very different values.", "The cut breaks 9.8 In–O (2.15 to 2.29 Å), 7.4 Mg–O (2.02 to 2.22 Å) and 2.5 Ti–O (2.08 Å) bonds per nm², for the two new faces together.", "The slab's two sides differ, so its energy and stress are their means, and any pair of numbers is in the order of the terminations.", "The slab is bare and stoichiometric. A learned potential (PET-OMat) chose its cut.", "The remaining notes are on the crystal's structure and ground state.", "In a wide-gap oxide of Ti, V, Nb, Ta, Mo or W, the gap in r²SCAN is typically 0 to 15% below the measured edge of absorption, by our tests."], "caution": "Some of these results are doubtful; see the notes after them.", "values": {"mean_surface_energy_J_per_m2": null, "ionisation_energy_eV": null, "electron_affinity_eV": null}, "structure": {"cell": {"a": 5.292, "c": 14.084}, "sites": [["Mg", "3a", 0, 0, 0], ["In", "3a", 0, 0, 0.2188], ["In", "3a", 0, 0, 0.7144], ["Ti", "3a", 0, 0, 0.502], ["O", "9b", 0.0045, 0.3776, 0.772], ["O", "9b", 0.0237, 0.7215, 0.6011]], "relaxed_in": "r²SCAN", "starting_structure": "a calculated one from the Alexandria database", "slab": {"atoms": 60, "thickness_A": 16.8, "surface_cell": {"a": 5.29, "b": 7.71, "gamma": 90.0}}}, "ground_state": {"method": "r²SCAN", "program": "dft", "energy_above_hull_meV_per_atom": 54, "magnetic_order": "none"}, "notes_on_the_results": {"notes": ["As cut, the slab has an electric field inside, from a polar cut or from charge that passes between its sides, and it wasn't relaxed. Another termination of this face needn't have one. Such a field tilts a slab's levels, and makes its energy depend on its thickness. So its figures are unreliable, and none is given as a value."], "on_the_method": {"known_error": "None applies, since it gives no value."}}, "run_times": {"this_property": ["The learned potential PET-OMat, first guess at the structure, which DFT may not use (10 atoms): 11 s on 4 vCPUs (AMD EPYC).", "The learned potential PET-OMat, screening and relaxations of candidate slabs, 6 runs (at most 128 atoms): from 59 s (1 face) to 11 min (14 faces) on 16 vCPUs (AMD EPYC), summing to 19 min.", "r²SCAN single point, 20 runs: from 14 s (20 atoms, 72 k-points) to 6.2 min (90 atoms, 55 k-points, cell with vacuum) on 16 vCPUs, summing to 34 min.", "r²SCAN single point, 7 runs: from 12 s (10 atoms, 108 k-points) to 57 s (40 atoms, 6 k-points, cell with vacuum) on 4 vCPUs (Intel Xeon), summing to 2.2 min.", "r²SCAN relaxation in a fixed cell, 2 runs (9 k-points, cell with vacuum): 37 s (40 atoms, 6 steps) and 1.8 min (60 atoms, 7 steps) on 16 vCPUs (Intel Xeon).", "r²SCAN single point with band energies (60 atoms, 12 k-points, bands at 29 k-points, cell with vacuum): 1.9 min on 16 vCPUs (Intel Xeon).", "r²SCAN single point with band energies (10 atoms, 4×4×4 k-mesh, bands at 1 k-point): 6 s on 4 vCPUs (Intel Xeon).", "HSE06 single point with band energies (10 atoms, 4×4×4 k-mesh, bands at 2 k-points): 17 s on 16 vCPUs (AMD EPYC).", "HSE06 single point (40 atoms, 6 k-points, cell with vacuum): 73 s on 16 vCPUs (Intel Xeon).", "Together these used 16 vCPU-hours.", "These runs were for 7 cuts of its faces together."]}}